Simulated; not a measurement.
{"formula": "V2Ni2Rh", "space_group": "C2/m", "property": "plasma frequency and Fermi velocity", "method": {"name": "r²SCAN", "program": "The DFT code and BoltzTraP2 26.3.1", "known_error": "In our tests on 28 metals, its plasma frequencies missed the measured ones by 13% in the median and were mostly too high, most of all in the magnets Fe and FeSn, at 1.7 and 2.6 times the measured."}, "notes": ["BoltzTraP2 interpolated the bands from 3553 irreducible k-points. The sums over the Fermi surface are at 300 K, without spin–orbit coupling. The plasma frequency is Drude's, unscreened. All electrons are taken to have one mean free path λ, which isn't calculated. Correlations that make electrons heavier are left out.", "These are the figures of the magnetic order that is given, and can change much with that order.", "The remaining notes are on the crystal's structure and ground state.", "r²SCAN can give a metal moments that are too large, or that the real one lacks, and can choose the wrong order."], "values": {"plasma_frequency_eV": 2.9, "rms_fermi_velocity_1e5_m_per_s": 2.3, "resistivity_times_mean_free_path_1e-16_ohm_m2": 15.0, "lowest_plasma_frequency_eV": 2.23, "highest_plasma_frequency_eV": 3.39, "resistivity_times_mean_free_path_along_best_axis_1e-16_ohm_m2": 11.7, "resistivity_times_mean_free_path_along_worst_axis_1e-16_ohm_m2": 23.6}, "structure": {"cell": {"a": 8.125, "b": 3.619, "c": 5.789, "beta": 134.15}, "sites": [["V", "4i", 0.4171, 0, 0.2115], ["Ni", "4i", 0.195, 0, 0.5962], ["Rh", "2a", 0, 0, 0]], "relaxed_in": "r²SCAN", "starting_structure": "a calculated one from the Alexandria database"}, "ground_state": {"method": "r²SCAN", "program": "dft", "energy_above_hull_meV_per_atom": 86, "magnetic_order": "antiferromagnetic"}, "notes_on_the_results": {"notes": ["The plasma frequency is 3.39 eV along b, 2.97 normal to the ab plane and 2.23 along a, with a root mean square of 2.90. On their own k-mesh, these sums have 0.75 states per eV and atom at the Fermi level.", "The resistivity times λ is 11.7 × 10⁻¹⁶ Ω m² along b, 13.9 at 3° from the normal to the ab plane and 23.6 at 3° from a, with a harmonic mean of 15.0."]}, "run_times": {"this_property": ["r²SCAN single point with band energies, 16 runs (10 atoms, 800 k-points, spin-polarised): from 25 s (bands at 394 k-points) to 76 s (bands at 444 k-points) on 16 vCPUs, summing to 11 min.", "BoltzTraP2, band interpolation and Boltzmann transport, 3 runs (10 atoms): from 6 s (16 bands, 181 irreducible k-points) to 14 s (18 bands, 1,183 irreducible k-points) on 4 vCPUs (AMD EPYC), summing to 28 s.", "BoltzTraP2, band interpolation and Boltzmann transport (10 atoms, 18 bands, 3,553 irreducible k-points): 37 s on 32 vCPUs (AMD EPYC).", "Together these used 3.4 vCPU-hours."]}}